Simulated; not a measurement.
{"formula": "YCuTe2", "space_group": "P3m1", "property": "point defect", "of": {"defect": "Sb on Te's site", "site": ["Te", "1c", "2/3", "1/3", 0.2771]}, "method": {"name": "r²SCAN+rVV10 supercell at one k-point, searched from several starting structures in PBEsol, corrected for its size, and set against HSE06's band edges", "program": "VASP 6.6.1, with our DFT code for the band edges and the permittivity, and pydefect 0.10.1 for the correction", "known_error": "Twenty-four acceptors' levels were 0.26 eV from measured ones on average, and mostly too deep; formation energies were 0.5 eV off for Schottky and Frenkel pairs, nearly all in halides, and a like calculation of neutral oxygen vacancies was 0.8 eV off."}, "notes": ["Only the nearest neighbours are listed, so longer bonds may be left out.", "The remaining notes are on the crystal's structure and ground state.", "r²SCAN+rVV10 puts Cu's and Ag's filled d levels too high, so such a compound's gap is typically 0.6 to 1.1 eV too narrow, and can close.", "With spin–orbit coupling a gap in r²SCAN+rVV10 is usually too narrow, so it needn't be nearer the real one than the gap without."], "caution": "Some of these results are doubtful; see the notes after them.", "values": {"host_band_gap_eV": 1.13, "stable_charges": [0, -1], "transition_levels": [{"charges": "0/-1", "above_valence_band_eV": 0.02, "below_conduction_band_eV": 1.1, "kind": "shallow acceptor"}], "formation_energy_with_fermi_level_at_valence_band_top_eV": {"0": 1.18, "-1": 1.2}, "formation_energy_with_fermi_level_in_mid_gap_eV": 0.64, "growth_for_these_energies": {"favours_the_defect": "most", "chemical_potentials_from_elements_at_0_K_eV": {"Sb": -0.03, "Te": -0.19}, "in_equilibrium_with": ["the phases into which the crystal would decompose, in its place", "elemental Cu", "solid Cu₇Te₄ from OQMD", "solid Sb₂Te₃ from the Materials Project"]}}, "structure": {"cell": {"a": 4.323, "c": 6.856}, "sites": [["Y", "1a", 0, 0, 0], ["Cu", "1b", "1/3", "2/3", 0.3732], ["Te", "1b", "1/3", "2/3", 0.7523], ["Te", "1c", "2/3", "1/3", 0.2771]], "relaxed_in": "r²SCAN+rVV10", "starting_structure": "a calculated one from the Open Quantum Materials Database"}, "ground_state": {"method": "r²SCAN+rVV10", "program": "our DFT code", "energy_above_hull_meV_per_atom": 29, "magnetic_order": "none"}, "notes_on_the_results": {"notes": ["Charges from +1 to −1 were calculated, in a supercell of 48 atoms whose images lie 11.0 Å apart. There, at one mean-value k-point, away from Γ, VASP relaxed nine defect structures with PBEsol, and then, with r²SCAN+rVV10, the best at each charge that the defect held. A relaxation stops, often at its first step in the second functional, once it is predicted to gain under 4 meV more in the first or 8 meV in the second, and that gain is counted. One that runs out of steps may have up to 50 meV left. The size correction (after Kumagai and Oba) uses a static permittivity of 13.5 to 18.2 by axis. Of two sites it is on the one that is lowest at a charge of −1, by 0.85 eV in PBEsol. Its other charges were started only there, and on another site its levels may differ.", "Aligned by the mean electrostatic potential, HSE06's valence-band top lies 0.28 eV below r²SCAN+rVV10's, and its conduction-band bottom 0.09 eV above r²SCAN+rVV10's, whose gap is 0.76 eV with the supercell's settings. These values leave out spin–orbit coupling, which narrows the ground state's gap by 0.23 eV. Unless it is said below, a deep level stays put while those edges move, so its depth changes by that edge's shift.", "The level (0/−1) is shallow: no deeper state of its hole was found by a search that began in PBEsol, and a hydrogen-like model with a calculated band mass of 0.42 free-electron masses binds it by roughly 0.021 eV.", "At a charge of −1, it has 3 Cu at 2.53 Å and 3 Y at 3.04 Å, where Te had 3 Cu at 2.58 Å and 3 Y at 3.14 Å.", "These energies put the crystal 29 meV per atom above its competing phases of other formulas, which is within the functional's error, so it is taken as level with them, which narrows the chemical potentials' range or fixes them.", "The remaining notes are on the crystal's structure and ground state.", "Another structure of this formula, one from the Materials Project in space group P2/m, lies 7 meV per atom below the crystal."]}, "run_times": {"this_property": ["Our DFT code, r²SCAN single point, 2 runs (4 atoms): 6 s (108 k-points) and 9 s (450 k-points) on 4 vCPUs (AMD EPYC).", "Our DFT code, r²SCAN single point with band energies, 3 runs (4 atoms, 243 k-points): from 10 s (bands at 12 k-points) to 15 s (bands at 142 k-points) on 4 vCPUs (AMD EPYC), summing to 36 s.", "Our DFT code, HSE06 single point with band energies (4 atoms, 196 k-points, bands at 3 k-points): 43 s on 16 vCPUs (AMD EPYC).", "Our DFT code, HSE06 single point (4 atoms, 196 k-points): 27 s on 16 vCPUs (AMD EPYC).", "Our DFT code, r²SCAN single point with band energies (4 atoms, 240 k-points, bands at 4 k-points): 5 s on 4 vCPUs (AMD EPYC).", "Our DFT code, r²SCAN DFPT Γ-point phonons, permittivity and Born charges with their ground state (4 atoms, 196 k-points, 700-point k-mesh for the density and further k-points of its own for the field's response): 81 s on 4 vCPUs (AMD EPYC).", "pydefect, finite-size charge corrections, 8 runs: 2 to 4 s each on 4 vCPUs, summing to 18 s.", "Its runs, timed or not, include those on the perfect crystal, and any on an element, but not those behind its hull of competing phases."]}}